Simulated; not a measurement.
{"formula": "Au6Sn2Si", "space_group": "P2_1/c", "property": "Bader charges", "method": {"name": "r²SCAN, with Bader's analysis of the density", "program": "our DFT code", "known_error": "In our tests on over 100 crystals, our DFT code's and VASP's mean charges of an element differed by 0.01 e in the median, and by about 0.3 e at most, in perchlorates, where our DFT code's match a calculation with all the electrons."}, "notes": ["A Bader charge is not an oxidation state: in a salt it's usually smaller, and in an alloy it also counts how the atoms share the space.", "Our own script averages the atoms' charges, and gives any maximum of the density on a bond between two like atoms of a non-metal or metalloid to those atoms.", "Electrons between the atoms, as in an electride, count as an atom's unless the density has a maximum there.", "The values leave out spin–orbit coupling."], "values": {"mean_charges_e": {"Au": -0.44, "Sn": 0.78, "Si": 1.09}, "mean_basin_volumes_Å3": {"Au": 21.5, "Sn": 20.8, "Si": 11.2}}, "structure": {"cell": {"a": 5.153, "b": 7.528, "c": 9.714, "beta": 105.53}, "sites": [["Au", "4e", 0.0272, 0.0726, 0.2493], ["Au", "4e", 0.1206, 0.6753, 0.9967], ["Au", "4e", 0.371, 0.1689, 0.9404], ["Sn", "4e", 0.4624, 0.0843, 0.6721], ["Si", "2a", 0, 0, 0]], "relaxed_in": "r²SCAN", "starting_structure": "a calculated one from the Alexandria database"}, "ground_state": {"method": "r²SCAN", "program": "our DFT code", "energy_above_hull_meV_per_atom": 95, "magnetic_order": "none"}, "run_times": {"this_property": ["Our DFT code, r²SCAN single point with Bader charges (18 atoms, 240 k-points): 20 s on 16 vCPUs (AMD EPYC)."]}}